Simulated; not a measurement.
{"material": "amorphous SiO₂/largely crystalline HfO₂ with an oxide layer of 50% Ca and 50% Zr", "family": "dipole layers between amorphous silica and largely crystalline hafnia", "design": {"dopant": "Zr", "codopant": "Ca", "share": 50}, "added_cations_1e14_per_cm2": {"Ca": 3.63, "Zr": 3.63}, "method": "Learned potentials made this structure. NEP89 quenched the two films, and PET-MAD relaxed them, and then, with every mass set to 25 u, melted the middle of the stack at 5000 K, held it at 3200 K for 4.5 ps, cooled it to 1400 K in 9 ps and then to 100 K, and relaxed it. r²SCAN at 500 eV (PAW, Γ point, dipole correction) then relaxed it for up to 12 steps, towards 0.12 eV/Å. Atoms tagged 0 stayed where the potentials put them, and those tagged 2 moved as one body. The undoped stacks' and crystalline oxides' values were calculated beforehand in the DFT code, with the same PAW files. A threshold shift is the vacuum step of a blank, which is the same stack with a layer of HfO₂, less this stack's.", "check_against_measurements": "This method missed its check: for six elements, differences between mean shifts were 0.32 V off, where 0.25 was allowed and predicting no change gives 0.44. That supports a large change's direction, and not its size. The other quantities are unchecked. No measured shift was compared for Ca. No measured shift was compared for Zr.", "limits": "There is no silicon channel, gate metal or fixed charge, and the layer was put at the interface by hand. The potentials have no explicit long-range electrostatics. PET-MAD's energies favour large dipoles more than r²SCAN's do, so it probably exaggerates differences between layers. The slab's free faces can set its gap. The melt's height is fixed by an assumed volume for each oxide, which the added thickness mostly repeats.", "note": "This is one small glass. Its step scatters from glass to glass by 0.6 to 1.2 V, depending on the layer, so only the mean of many is a prediction. A state's shares are as the DFT code divides it among the atoms, and another division would give other shares.", "zero_of_the_shifts": "The blank only adds HfO₂ to HfO₂, which should shift nothing, yet its vacuum step lies 0.26 ± 0.05 V from that of the stack with no layer, for an unknown cause. So the zero of these shifts is unsure by about that much, and those from the blank were mostly more negative than the measured ones.", "threshold_shift_of_all_cells_V": {"mean": -0.482, "standard_error": 0.075, "cells": 127, "mean_from_the_stack_with_no_layer": -0.213}, "r2SCAN": {"vacuum_step_hafnia_less_silica_eV": -2.133, "slab_gap_eV": 3.412, "highest_filled_state_shares": {"O": 0.95, "Si": 0.04, "Hf": 0.0, "Ca": 0.01, "Zr": 0.0}, "lowest_empty_state_shares": {"O": 0.33, "Si": 0.0, "Hf": 0.19, "Ca": 0.0, "Zr": 0.48}, "threshold_shift_V": 1.366, "largest_force_left_eV_per_angstrom": 0.1, "dopants": {"Ca": {"effective_coordination_number": 4.47, "oxygen_bond_angstrom": 2.332, "share_of_its_oxygens_on_Si": 0.68, "share_of_its_oxygens_on_Hf": 0.37}, "Zr": {"effective_coordination_number": 4.44, "oxygen_bond_angstrom": 2.031, "share_of_its_oxygens_on_Si": 0.15, "share_of_its_oxygens_on_Hf": 0.85}}, "Si_O_Si_bridges": 42, "oxygens_on_one_Si": 12, "O_O_bonds": 0}, "structure_from_the_learned_potentials": {"cell_angstrom": [10.5, 10.5, 29.0], "elements": "O Si Si O O Si Si O O Si O O O O O O Si Si O O O O O Si O O O O O Si O O Si Si Si O O O O O Si O Si O O Si O Si O O O O O O Si Si Si O Si O Si O O O O O Si Si Si O O O O O Hf O O O O O Hf O Hf O Hf O O O O Hf O O O O O Hf O Hf Hf O Hf O O Hf Hf O O O O Hf O O Hf O O Hf Hf O Hf Hf O Hf Hf O O O Hf O O O O Hf O Hf O O Hf Hf O O O O O O O Ca Zr Ca O O O O O O Ca O O O Zr Zr Ca O Zr O", "tags": "10001001011011011111001100001111101001110010110010011001110010110010011122221221212122121122222112222121121211221221121211111121211221122211111111111111111111111111", "positions_angstrom": [[3.103, 1.641, 13.114], [0.858, 0.258, 6.58], [0.683, 7.931, 6.232], [0.767, 7.976, 7.863], [4.037, 3.78, 14.288], [5.648, 7.048, 6.487], [1.409, 3.101, 6.646], [4.706, 5.4, 12.361], [6.904, 7.275, 5.435], [1.853, 1.671, 12.086], [10.179, 8.506, 12.734], [8.52, 2.298, 8.108], [4.764, 6.306, 14.824], [4.117, 9.99, 10.914], [2.857, 6.079, 7.952], [1.632, 0.092, 11.712], [2.659, 9.406, 11.261], [3.976, 5.312, 13.813], [8.314, 7.981, 10.978], [2.12, 8.685, 9.9], [10.346, 3.455, 6.387], [1.143, 9.414, 5.698], [1.74, 9.567, 15.143], [9.417, 9.084, 11.39], [4.306, 6.373, 5.831], [8.108, 4.556, 6.886], [7.948, 8.412, 7.519], [8.141, 2.042, 5.635], [6.416, 10.335, 12.093], [7.969, 2.811, 9.565], [9.643, 5.826, 11.685], [2.188, 4.963, 10.144], [5.512, 6.346, 11.356], [8.178, 8.204, 5.899], [5.621, 9.405, 11.015], [1.36, 10.481, 8.103], [1.685, 6.778, 5.705], [2.317, 2.369, 10.716], [6.299, 9.421, 9.526], [5.557, 7.922, 11.649], [8.206, 0.493, 6.188], [6.148, 6.028, 7.635], [7.568, 0.988, 11.857], [6.993, 0.261, 7.283], [8.726, 6.271, 16.301], [3.48, 2.28, 14.54], [1.627, 2.932, 8.232], [8.802, 3.104, 6.712], [10.177, 9.335, 9.97], [5.395, 8.51, 7.216], [6.852, 3.969, 9.138], [9.148, 3.366, 10.446], [4.643, 6.299, 9.962], [9.749, 0.4, 6.703], [2.838, 5.842, 6.358], [2.435, 3.39, 9.534], [8.427, 6.353, 10.763], [8.401, 6.059, 9.145], [6.639, 9.308, 7.952], [1.596, 1.596, 6.012], [1.186, 2.302, 16.752], [2.412, 4.269, 6.073], [7.006, 5.757, 11.315], [7.229, 1.597, 10.383], [9.667, 7.594, 5.709], [8.064, 9.692, 5.194], [3.551, 5.414, 9.238], [0.899, 9.18, 8.954], [7.376, 5.182, 8.204], [0.552, 2.244, 12.797], [7.732, 1.984, 13.078], [3.927, 3.837, 8.997], [4.528, 6.592, 21.995], [4.198, 8.341, 23.806], [3.049, 10.092, 23.38], [7.007, 4.842, 23.76], [8.941, 6.663, 19.143], [9.451, 8.344, 23.803], [7.049, 10.095, 21.8], [6.732, 4.434, 15.59], [0.386, 1.342, 22.274], [0.89, 4.917, 20.062], [5.642, 4.841, 22.281], [8.697, 4.1, 18.779], [3.052, 3.091, 23.378], [1.754, 4.847, 23.756], [3.064, 0.993, 20.046], [7.055, 6.586, 21.798], [7.373, 1.154, 16.302], [6.759, 10.144, 19.556], [4.525, 3.092, 21.987], [4.524, 10.094, 21.995], [9.776, 6.595, 21.99], [1.753, 1.342, 23.746], [9.45, 4.847, 23.806], [9.792, 5.474, 17.773], [3.678, 6.35, 18.903], [8.305, 6.592, 23.383], [5.64, 1.344, 22.285], [9.448, 1.338, 23.802], [8.304, 3.093, 23.388], [5.796, 1.421, 20.172], [1.8, 3.096, 21.794], [1.589, 3.036, 19.613], [6.645, 6.486, 15.702], [7.056, 3.092, 21.802], [0.289, 9.859, 17.934], [9.776, 3.096, 21.998], [2.115, 1.574, 17.921], [8.918, 0.17, 17.234], [9.77, 10.092, 21.985], [7.009, 8.341, 23.752], [4.631, 8.151, 17.87], [1.8, 10.089, 21.793], [1.804, 6.591, 21.793], [4.756, 4.674, 18.421], [6.089, 2.702, 16.111], [4.194, 1.346, 23.806], [4.247, 1.611, 18.655], [3.052, 6.591, 23.381], [6.168, 2.925, 18.21], [1.503, 10.22, 19.607], [1.849, 6.808, 19.663], [4.241, 3.306, 17.028], [7.508, 7.406, 14.192], [2.693, 8.78, 18.716], [0.391, 4.846, 22.279], [5.931, 8.257, 20.017], [1.757, 8.344, 23.75], [0.595, 7.23, 15.419], [6.034, 6.287, 17.88], [8.303, 10.091, 23.382], [7.006, 1.346, 23.761], [1.354, 8.498, 16.796], [0.713, 8.392, 20.255], [4.196, 4.838, 23.801], [0.39, 8.345, 22.275], [5.638, 8.343, 22.282], [0.884, 6.717, 17.95], [3.535, 3.505, 19.497], [6.08, 4.803, 20.092], [7.888, 9.258, 18.248], [8.24, 1.116, 19.11], [4.76, 1.479, 15.15], [9.155, 9.539, 15.467], [0.138, 0.44, 14.191], [9.424, 7.789, 14.564], [1.318, 6.417, 11.795], [2.085, 2.35, 15.399], [8.931, 0.047, 11.864], [5.931, 8.311, 16.386], [5.098, 10.236, 18.291], [4.508, 9.221, 13.992], [0.439, 1.447, 20.156], [9.248, 3.616, 12.52], [0.803, 3.681, 17.608], [2.518, 5.967, 13.664], [10.326, 1.529, 16.35], [3.116, 8.112, 14.345], [7.517, 2.885, 19.697], [6.335, 9.984, 14.743], [2.542, 8.231, 12.332], [7.126, 6.582, 19.638], [3.255, 7.845, 16.474]]}, "structure_after_r2SCAN": {"cell_angstrom": [10.5, 10.5, 29.0], "elements": "O Si Si O O Si Si O O Si O O O O O O Si Si O O O O O Si O O O O O Si O O Si Si Si O O O O O Si O Si O O Si O Si O O O O O O Si Si Si O Si O Si O O O O O Si Si Si O O O O O Hf O O O O O Hf O Hf O Hf O O O O Hf O O O O O Hf O Hf Hf O Hf O O Hf Hf O O O O Hf O O Hf O O Hf Hf O Hf Hf O Hf Hf O O O Hf O O O O Hf O Hf O O Hf Hf O O O O O O O Ca Zr Ca O O O O O O Ca O O O Zr Zr Ca O Zr O", "tags": "10001001011011011111001100001111101001110010110010011001110010110010011122221221212122121122222112222121121211221221121211111121211221122211111111111111111111111111", "positions_angstrom": [[3.184, 1.821, 13.053], [0.858, 0.258, 6.58], [0.683, 7.931, 6.232], [0.767, 7.976, 7.863], [4.234, 3.834, 14.342], [5.648, 7.048, 6.487], [1.409, 3.101, 6.646], [4.693, 5.394, 12.322], [6.904, 7.275, 5.435], [1.92, 1.694, 12.05], [10.184, 8.567, 12.7], [8.52, 2.298, 8.108], [4.753, 6.436, 14.727], [4.114, 9.968, 10.902], [2.857, 6.079, 7.952], [1.704, 0.078, 11.837], [2.671, 9.375, 11.285], [4.001, 5.342, 13.788], [8.319, 7.989, 10.958], [2.094, 8.691, 9.925], [10.346, 3.455, 6.387], [1.143, 9.414, 5.698], [1.759, 9.628, 15.056], [9.404, 9.112, 11.358], [4.306, 6.373, 5.831], [8.108, 4.556, 6.886], [7.948, 8.412, 7.519], [8.141, 2.042, 5.635], [6.408, 10.339, 12.077], [7.958, 2.807, 9.556], [9.63, 5.837, 11.701], [2.231, 4.909, 10.152], [5.512, 6.344, 11.33], [8.178, 8.204, 5.899], [5.619, 9.394, 11.009], [1.36, 10.481, 8.103], [1.685, 6.778, 5.705], [2.393, 2.259, 10.623], [6.31, 9.408, 9.529], [5.554, 7.914, 11.649], [8.206, 0.493, 6.188], [6.148, 6.028, 7.635], [7.544, 1.005, 11.823], [6.993, 0.261, 7.283], [8.697, 6.433, 16.19], [3.509, 2.378, 14.521], [1.627, 2.932, 8.232], [8.802, 3.104, 6.712], [10.168, 9.385, 9.951], [5.395, 8.51, 7.216], [6.852, 3.969, 9.138], [9.124, 3.345, 10.462], [4.654, 6.296, 9.935], [9.749, 0.4, 6.703], [2.838, 5.842, 6.358], [2.485, 3.354, 9.503], [8.425, 6.359, 10.762], [8.404, 6.053, 9.149], [6.639, 9.308, 7.952], [1.596, 1.596, 6.012], [1.169, 2.471, 16.642], [2.412, 4.269, 6.073], [7.007, 5.763, 11.315], [7.197, 1.593, 10.349], [9.667, 7.594, 5.709], [8.064, 9.692, 5.194], [3.568, 5.397, 9.219], [0.899, 9.18, 8.954], [7.376, 5.182, 8.204], [0.6, 2.278, 12.712], [7.688, 2.003, 13.048], [3.959, 3.829, 8.948], [4.532, 6.749, 21.901], [4.202, 8.498, 23.712], [3.054, 10.249, 23.286], [7.011, 4.999, 23.666], [8.939, 6.859, 19.005], [9.455, 8.502, 23.709], [7.054, 10.252, 21.706], [6.734, 4.613, 15.534], [0.39, 1.499, 22.18], [0.89, 5.064, 19.984], [5.647, 4.998, 22.188], [8.649, 4.316, 18.7], [3.057, 3.248, 23.284], [1.759, 5.004, 23.662], [3.017, 1.199, 19.939], [7.06, 6.743, 21.704], [7.362, 1.337, 16.206], [6.761, 10.31, 19.439], [4.53, 3.249, 21.893], [4.528, 10.251, 21.902], [9.781, 6.752, 21.896], [1.758, 1.499, 23.652], [9.454, 5.004, 23.712], [9.781, 5.64, 17.659], [3.68, 6.515, 18.855], [8.31, 6.749, 23.289], [5.645, 1.501, 22.191], [9.452, 1.495, 23.708], [8.308, 3.25, 23.294], [5.793, 1.591, 20.075], [1.804, 3.253, 21.7], [1.601, 3.166, 19.52], [6.615, 6.656, 15.639], [7.06, 3.249, 21.708], [0.28, 10.017, 17.837], [9.78, 3.253, 21.904], [2.103, 1.754, 17.81], [8.91, 0.344, 17.102], [9.774, 10.249, 21.891], [7.013, 8.498, 23.658], [4.597, 8.305, 17.817], [1.804, 10.246, 21.699], [1.809, 6.748, 21.7], [4.75, 4.829, 18.338], [6.059, 2.875, 15.996], [4.199, 1.503, 23.712], [4.24, 1.77, 18.551], [3.056, 6.748, 23.287], [6.167, 3.1, 18.09], [1.473, 10.363, 19.504], [1.839, 6.944, 19.587], [4.216, 3.45, 16.97], [7.454, 7.6, 14.137], [2.684, 8.952, 18.629], [0.395, 5.003, 22.185], [5.95, 8.414, 19.931], [1.761, 8.501, 23.656], [0.562, 7.314, 15.377], [6.026, 6.45, 17.802], [8.308, 10.248, 23.288], [7.011, 1.503, 23.667], [1.337, 8.612, 16.715], [0.701, 8.537, 20.16], [4.201, 4.995, 23.707], [0.394, 8.502, 22.181], [5.643, 8.5, 22.188], [0.883, 6.846, 17.882], [3.537, 3.674, 19.414], [6.068, 4.958, 20.006], [7.867, 9.432, 18.118], [8.227, 1.296, 18.993], [4.709, 1.517, 15.196], [9.16, 9.666, 15.388], [0.163, 0.428, 14.035], [9.385, 7.882, 14.522], [1.325, 6.352, 11.802], [2.093, 2.55, 15.308], [8.914, 0.078, 11.834], [5.859, 8.467, 16.311], [5.082, 10.393, 18.22], [4.453, 9.353, 13.912], [0.421, 1.597, 20.064], [9.245, 3.615, 12.524], [0.757, 3.831, 17.508], [2.5, 5.872, 13.67], [10.334, 1.673, 16.207], [3.158, 8.152, 14.311], [7.496, 3.053, 19.593], [6.288, 10.123, 14.669], [2.575, 8.152, 12.308], [7.138, 6.732, 19.539], [3.22, 7.904, 16.434]]}, "run_times": ["melt and quench of 2 cells with the learned potential PET-MAD, 64 runs (164 atoms): 1,963 to 5,732 s each on 4 vCPUs (AMD EPYC, Intel Xeon).", "r²SCAN relaxation, 127 runs (164 atoms): 104 to 916 s each on 16 vCPUs (AMD EPYC, Intel Xeon).", "HSE06 single point, 4 runs (164 atoms): 477 to 692 s each on 16 vCPUs (AMD EPYC, Intel Xeon)."]}